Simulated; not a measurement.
{"material": "amorphous W₆₁Co₃₉", "nominal_atomic_percent": {"Co": 39.0, "W": 61.0}, "how_its_cells_were_made": "The learned potential PET-OMat-S 1.0 cooled 6 melts of about 100 atoms (starting temperature 2500 to 2700 K) at 20 to 21 K/ps, with its pressure corrected to DFT's, to 45% of their starting temperature, and then to 300 K in a few ps. VASP, in r²SCAN at one k-point, with collinear spin from a ferromagnetic start, then relaxed each glass's atoms and volume at 0 K. So fast a quench leaves more disorder than a real glass has, and the composition may really crystallise or unmix.", "cell": "Number 3 of 6. One cell's values scatter about the glass's.", "atoms_in_the_cell": {"Co": 38, "W": 60}, "structure": {"method": "A learned potential's quench, relaxed in r²SCAN by VASP.", "cubic_cell_side_angstrom": 11.119, "positions_angstrom": {"Co": [[9.46, 2.16, 8.62], [0.03, 9.77, 7.22], [3.24, 2.53, 6.74], [9.48, 5.62, 5.16], [7.7, 0.39, 9.08], [2.5, 0.21, 2.06], [2.17, 4.35, 10.35], [7.89, 4.13, 5.51], [2.05, 10.37, 8.9], [1.27, 3.12, 5.44], [1.82, 9.28, 0.77], [7.05, 9.26, 2.33], [3.65, 7.69, 5.61], [5.93, 8.22, 6.3], [4.81, 6.23, 7.26], [1.49, 7.69, 6.83], [5.88, 8.0, 0.25], [6.53, 0.78, 2.84], [4.59, 10.84, 3.55], [10.96, 1.42, 1.82], [10.33, 9.94, 0.87], [6.4, 11.11, 7.02], [9.89, 6.17, 2.81], [5.16, 8.48, 3.91], [1.43, 2.72, 3.08], [8.58, 2.28, 1.91], [2.85, 9.17, 3.34], [1.79, 6.7, 0.09], [6.59, 3.11, 1.39], [9.58, 8.52, 2.72], [3.71, 0.18, 7.42], [5.08, 4.62, 2.36], [3.83, 4.15, 8.56], [6.64, 5.36, 0.28], [8.09, 7.22, 1.34], [0.0, 0.74, 8.84], [3.62, 7.65, 1.55], [4.38, 9.99, 5.64]], "W": [[2.8, 4.81, 1.73], [9.65, 9.76, 5.05], [9.24, 0.85, 11.01], [6.33, 4.76, 8.96], [2.52, 1.92, 9.23], [2.07, 2.38, 0.77], [7.79, 9.48, 10.93], [8.42, 6.96, 9.75], [5.83, 6.86, 2.29], [0.32, 5.53, 6.69], [0.3, 4.73, 1.29], [7.8, 9.07, 7.76], [9.16, 4.66, 8.27], [0.01, 5.68, 9.68], [4.68, 3.27, 10.91], [10.99, 1.02, 4.52], [10.86, 3.01, 10.43], [4.83, 9.91, 1.39], [9.03, 4.86, 0.48], [9.91, 3.5, 3.55], [1.21, 0.97, 6.88], [0.51, 10.07, 3.06], [2.86, 5.15, 6.2], [11.09, 7.6, 4.78], [6.91, 10.1, 4.8], [5.35, 3.89, 6.53], [4.26, 5.91, 10.82], [0.87, 0.21, 10.97], [1.12, 7.39, 2.34], [7.42, 6.22, 6.92], [2.67, 6.32, 8.67], [1.83, 9.75, 5.58], [10.04, 2.93, 6.27], [7.71, 5.1, 2.89], [9.82, 7.5, 7.3], [9.91, 9.69, 9.43], [2.66, 0.95, 4.57], [5.88, 7.5, 9.03], [5.56, 10.2, 9.27], [3.67, 8.71, 7.77], [0.88, 8.15, 9.19], [8.01, 7.61, 4.59], [0.91, 5.1, 3.99], [5.23, 1.85, 8.58], [6.41, 3.11, 3.94], [3.73, 0.33, 10.8], [3.5, 8.52, 10.34], [5.21, 1.38, 5.41], [3.24, 6.44, 3.7], [5.64, 5.89, 4.81], [4.35, 1.96, 2.25], [9.23, 0.26, 7.03], [10.4, 7.54, 0.41], [7.68, 2.91, 10.16], [3.6, 3.59, 4.25], [8.22, 1.34, 4.82], [6.41, 0.79, 0.31], [7.43, 2.4, 7.28], [1.07, 3.6, 8.07], [8.9, 10.99, 2.61]]}}, "density": {"method": "The volume that VASP's r²SCAN gave after the learned potential's quench.", "known_error": "Against 31 measured amorphous metals it was 3% high on average, and its root-mean-square error in a change was 9%.", "g_per_cm3": 16.0}}